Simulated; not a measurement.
{"formula": "HfPd5Si", "space_group": "P4/mmm", "property": "electric field gradients and quadrupole couplings", "method": {"name": "r²SCAN", "program": "our DFT code", "known_error": "In our tests on 74 crystals, 83 quadrupole couplings of various elements lay typically 10% from the measured ones, and within 25% four times in five, though small ones can be far off."}, "notes": ["The gradients are for atoms at rest. Vzz is the tensor's principal value of largest size. A coupling is the size of eQVzz/h, for the isotope's tabulated quadrupole moment Q (Stone, IAEA, INDC(NDS)-0833, 2021). A site's number counts its element's sites in the structure's order.", "Spin–orbit coupling is left out, which can move the gradients at and beside Hf. In our tests it moved some heavy elements' by next to nothing, and Bi's in Bi₂Se₃ by over half."], "caution": "Some of these results are doubtful; see the notes after them.", "values": {"sites": {"Hf": {"Vzz_1e21_V_per_m2": -0.19, "asymmetry": 0.0, "Vzz_axis": "along c", "isotope": "177Hf", "quadrupole_coupling_size_MHz": 15.5, "highest_NQR_line_MHz": 3.33}, "Pd1": {"Vzz_1e21_V_per_m2": -7.93, "asymmetry": 0.0, "isotope": "105Pd", "quadrupole_coupling_size_MHz": 127, "highest_NQR_line_MHz": 38.0}, "Pd2": {"Vzz_1e21_V_per_m2": -3.83, "asymmetry": 0.58, "isotope": "105Pd", "quadrupole_coupling_size_MHz": 61.2, "highest_NQR_line_MHz": 17.4}, "Si": {"Vzz_1e21_V_per_m2": 0.67, "asymmetry": 0.0}}}, "structure": {"cell": {"a": 3.98, "c": 6.868}, "sites": [["Hf", "1a", 0, 0, 0], ["Pd", "1c", 0.5, 0.5, 0], ["Pd", "4i", 0, 0.5, 0.2904], ["Si", "1d", 0.5, 0.5, 0.5]], "relaxed_in": "r²SCAN", "starting_structure": "a calculated one from the Alexandria database"}, "ground_state": {"method": "r²SCAN", "program": "our DFT code", "energy_above_hull_meV_per_atom": 0, "magnetic_order": "none"}, "notes_on_the_results": {"notes": ["At Hf, a coarser mesh of k-points changes the gradient by 25%.", "The gradient at Pd1 and Pd2 is what is left of large parts that cancel. In our repeats of gradients over 0.3 × 10²¹ V/m² that passed our other checks, our DFT code's and VASP's sizes differed by over a quarter at 3 of 36 sites of Pd and 12 of 55 of Pt.", "At Pd1, Pd2 and Si, a coarser mesh of k-points may change the gradient by up to a quarter, or by 0.04 × 10²¹ V/m² where it is small."]}, "run_times": {"this_property": ["Our DFT code, r²SCAN single point with electric field gradients (7 atoms, 3,600 k-points): 15 s on 16 vCPUs (AMD EPYC).", "Our DFT code, r²SCAN single point with electric field gradients (7 atoms, 1,690 k-points): 29 s on 4 vCPUs (AMD EPYC).", "Together these used 5.9 vCPU-minutes."]}}